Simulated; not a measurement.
{"formula": "Cr8Fe", "space_group": "I4/mmm", "property": "relaxed structure and formation energy", "method": {"name": "r²SCAN", "program": "dft", "known_error": "On magnetic metals in our tests, it missed measured formation enthalpies by 0.08 eV per atom and volumes by 2% on average. Its competing phases and elements may have used any of our builds. Put on one zero, their energies agreed within 0.13 meV per atom in nine of ten, but about one magnetic run in fifty ended in another state."}, "notes": ["A learned potential took the relaxation's first steps, and DFT finished it. No distortion of lower symmetry was looked for, except any that an order of spins or orbitals brings, so the crystal may be unstable against one.", "The hull is built from a list of measured and predicted phases of these elements, in the same method. Most of those were relaxed by a learned potential and then loosely by DFT, which in a few left the potential's cell as it was.", "In our tests the cohesive energies of 22 transition metals missed by 0.4 eV per atom on average, and a compound carries its elements' errors in proportion.", "The states at the Fermi level are averaged over about 0.1 eV.", "A label such as Cr1 counts that element's sites, in the structure's order.", "The formation energy is relative to antiferromagnetic bcc Cr and ferromagnetic bcc Fe.", "Our list of phases has no other structure of this formula, so none was compared.", "r²SCAN puts the magnetic metals Cr, Fe and Co too low in energy beside many of their compounds, so one that has been made can seem unstable, most of all where that element is among its competing phases. In our tests, the formation energies of CoSb, Co₂P, Zr₂Co, HfCo₂, FeGe, FeSi and Cr₃Si lay about 0.1 to 0.2 eV per atom above measured ones, but those of Pt's alloys with Cr or Fe (CrPt₃, FePt, FePt₃ and Fe₃Pt) lay about as far below.", "r²SCAN can give a metal moments that are too large, or that the real one lacks, and can choose the wrong order."], "values": {"formation_energy_eV_per_atom": 0.096, "energy_above_hull_meV_per_atom": 96, "cohesive_energy_eV_per_atom": 3.52, "band_gap_eV": 0.0, "states_at_fermi_level_per_eV_per_atom": 0.13, "unenhanced_sommerfeld_coefficient_mJ_per_K2_per_mol_of_atoms": 0.32, "density_g_per_cm3": 6.87, "volume_Å3_per_atom": 12.67, "magnetic_order": "antiferromagnetic", "kind_of_order_is_decided_in_this_method": true, "net_moment_μB_per_formula_unit": 0.0, "dimensions_of_bonding": 3, "is_polar": false, "nearest_neighbours_Å": {"Cr–Cr": 2.53, "Cr–Fe": 2.53}, "neighbours": {"Cr1": "2 Fe at 2.53 Å and 12 Cr (6 at 2.53 to 2.57 and 6 at 2.91 to 2.95 Å)", "Cr2": "13 Cr (8 at 2.53 to 2.57 and 5 at 2.94 to 2.98 Å) and 1 Fe at 2.91 Å", "Fe": "12 Cr (8 at 2.53 and 4 at 2.91 Å) and 2 Fe at 2.95 Å"}, "lowest_mixture_of_other_formulas": [{"formula": "Cr", "share_of_atoms": 0.889}, {"formula": "Fe", "share_of_atoms": 0.111}], "energy_above_that_mixture_meV_per_atom": 96}, "structure": {"cell": {"a": 8.792, "c": 2.95}, "sites": [["Cr", "8h", 0.3348, 0.3348, 0], ["Cr", "8i", 0.3307, 0, 0], ["Fe", "2a", 0, 0, 0]], "relaxed_in": "r²SCAN", "before_relaxation": {"source": "a calculated one from the Alexandria database", "space_group": "I4/mmm", "cell": {"a": 8.502, "c": 2.858}, "sites": [["Cr", "8h", 0.3324, 0.3324, 0], ["Cr", "8i", 0.3319, 0, 0], ["Fe", "2a", 0, 0, 0]]}}, "notes_on_the_results": {"notes": ["It has no gap, as the valence and conduction bands overlap, by at least 0.33 eV."]}, "run_times": {"relaxation_and_ground_state": ["The learned potential PET-OMat, first guess at the structure, which DFT may not use (9 atoms): 13 s on 4 vCPUs (AMD EPYC).", "r²SCAN single point, 14 runs (9 atoms): from 9 s (81 k-points, spin-polarised) to 32 s (1,029 k-points, spin-polarised) on 4 vCPUs (AMD EPYC), summing to 4.6 min.", "r²SCAN single point, 57 runs (spin-polarised): from 9 s to 50 s (both of those: 9 atoms, 648 k-points, light settings) on 16 vCPUs (AMD EPYC), summing to 22 min.", "r²SCAN relaxation, 4 runs (spin-polarised): from 13 s (9 atoms, 375 k-points, 6 steps) to 28 s (18 atoms, 162 k-points, 7 steps) on 16 vCPUs (AMD EPYC), summing to 79 s.", "r²SCAN single point, 5 runs (9 atoms, spin-polarised): from 33 s (81 k-points) to 3.8 min (375 k-points, light settings) on 4 vCPUs (AMD EPYC), summing to 9.0 min.", "r²SCAN single point with band energies, 3 runs (18 atoms, 384 k-points, spin-polarised): from 14 s (bands at 17 k-points) to 65 s (bands at 338 k-points) on 16 vCPUs (AMD EPYC), summing to 1.7 min.", "Together these used 7.5 vCPU-hours."]}}